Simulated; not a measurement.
{"formula": "EuPtGe3", "space_group": "I4mm", "property": "magnetic moments under pressure", "method": {"name": "r²SCAN, from cells of slightly less and more volume with the shape and atoms relaxed, at 0 K", "program": "dft", "known_error": "In our tests of r²SCAN on three strongly magnetic metals, the net moment's fall with pressure was within 12% of the measured one in two of them, but three times too small in YFe₂, and in 29 crystals whose d ln m/d ln V was 1 or more, another meta-GGA found no magnetic order in half, and typically differed by a factor of two in the rest."}, "notes": ["The values leave out spin–orbit coupling.", "The remaining notes are on the crystal's structure and ground state.", "r²SCAN puts Eu's filled 4f levels too high, which narrows the gap of a compound of divalent Eu or closes it, and its volume can be 5% too small.", "r²SCAN can choose the wrong magnetic order in a metal."], "values": {"log_moment_slope_with_log_volume": 0.03, "hydrostatic_bulk_modulus_GPa": 94.6}, "structure": {"cell": {"a": 4.479, "c": 10.023}, "sites": [["Eu", "2a", 0, 0, 0], ["Pt", "2a", 0, 0, 0.3499], ["Ge", "2a", 0, 0, 0.594], ["Ge", "4b", 0, 0.5, 0.2408]], "relaxed_in": "r²SCAN", "starting_structure": "a measured one from the Crystallography Open Database"}, "ground_state": {"method": "r²SCAN", "program": "dft", "energy_above_hull_meV_per_atom": 0, "magnetic_order": "antiferromagnetic"}, "notes_on_the_results": {"notes": ["With 2% less and more volume (steps of 0.02 in ln V), and the shape and atoms relaxed, in the same magnetic order, the pressure changes by +1.98 and −1.80 GPa, which is a bulk modulus of 94.6 GPa. Each 1% of volume changes a by 0.35% and c by 0.30%.", "The integral of the spin density's size, which is 1.42 μB per atom, changes by −0.06% when squeezed and by +0.06% when stretched, so d ln m/d ln V is 0.03."]}, "run_times": {"this_property": ["r²SCAN relaxation in a fixed cell, 5 runs (10 atoms, 432 k-points, spin-polarised): from 30 s (3 steps) to 51 s (4 steps) on 16 vCPUs (AMD EPYC), summing to 3.2 min."]}}